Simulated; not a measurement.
{"material": "amorphous Ba₀.₇Ti₀.₃O₁.₃ on 4H-SiC", "family": "amorphous insulators on GaN and silicon carbide", "design": {"channel": "4H-SiC", "host": "Ba", "guest": "Ti", "share": 0.3, "nitrogen": 0}, "what": "one periodic stack of amorphous Ba₀.₇Ti₀.₃O₁.₃ and 4H-SiC(0001), with two interfaces", "formula": "Ba28Ti12C120H24O64Si120", "method": "Quenched from the melt with the learned potential PET-MAD, and partly relaxed in r²SCAN with the channel's inner planes held. The barriers use this stack's line-up, HSE06 edges for the channel, and dielectric-dependent PBE0 edges for the vibrating glass. The channel is two mirrored halves, whose backs are capped with hydrogen and face each other across a gap.", "check_against_measurements": {"summary": "Barriers for holes were compared with 18 photoemission values from three groups, mostly of simple oxides on GaN. A change of insulator within one group's values was 0.63 eV off, against 1.03 eV for predicting no change, but among the metal oxides alone it was hardly better than predicting no change. Barriers for electrons failed the same check (1.6 eV off, no better than no change), and oxynitrides, the interface's own dipole and the other properties are unchecked.", "properties": {"barrier for holes": {"bar": "missed, with an error in a change of 0.63 eV, where 0.5 was allowed and predicting no change gives 1.03", "least_change_taken_as_resolved": "0.65 eV"}}, "failed": {"barrier for electrons": "an error in a change of 1.63 eV, against a bar of 0.50 and 1.60 for predicting no change"}}, "known_limit": "Against 12 measured cases on GaN and SiC, ten of this method's conduction edges were within about 0.8 eV, as often high as low. MgO's was about 3 eV too low, and that of an oxide of Al and Ti 1.5 eV too high. So a change in the barrier for electrons between insulators was no better than predicting none.", "caveats": ["By our own rule, a cell is partly crystallised if its cations' strongest Bragg peak is over half a perfect crystal's. Glassy ones have 0.15 to 0.4 of it, and some lie between.", "The hybrid's gaps of these glasses can miss those of real films by about 2 eV either way. Silica's is 9.9 eV against a measured 8.9 (Afanas'ev and Stesmans, 2000), and MgO's barriers on GaN are 2.3 eV for holes and 0.1 for electrons, against a measured 1.2 and 2.8 (Supardan and colleagues, 2019)."], "quench_ps": 13.8, "partly_crystallised": false, "strongest_bragg_peak_of_the_cations": 0.287, "barriers_ev": {"electrons": 0.368, "holes": 1.674}, "r2scan_gap_at_one_k_point_ev": 1.695, "largest_force_left_ev_angstrom": 0.064, "structure_from_learned_potential": {"lattice_angstrom": [[9.228, 5.328, 0.0], [-9.228, 5.328, 0.0], [0.0, 0.0, 51.102]], "sites_fractional": [["Si", 0.0034, 0.5029, 0.5376], ["Si", 0.1726, 0.8325, 0.5383], ["Si", 0.0031, 0.0014, 0.5377], ["Si", 0.1676, 0.3359, 0.5363], ["Si", 0.3373, 0.6693, 0.5381], ["Si", 0.3343, 0.1702, 0.5361], ["Si", 0.5034, 0.5049, 0.5344], ["Si", 0.6728, 0.8437, 0.5379], ["Si", 0.5014, 0.0015, 0.5245], ["Si", 0.6607, 0.3302, 0.5365], ["Si", 0.8338, 0.6693, 0.5389], ["Si", 0.8338, 0.1699, 0.5373], ["C", 0.1708, 0.6682, 0.5245], ["C", 0.3338, 0.0034, 0.5238], ["C", 0.1684, 0.1688, 0.5241], ["C", 0.3343, 0.5028, 0.5239], ["C", 0.5022, 0.8342, 0.5235], ["C", 0.4991, 0.3349, 0.5232], ["C", 0.6699, 0.6737, 0.5247], ["C", 0.8375, 0.0049, 0.5244], ["C", 0.6686, 0.1692, 0.5226], ["C", 0.8319, 0.4995, 0.5254], ["C", 0.0039, 0.8335, 0.5255], ["C", 0.0012, 0.3352, 0.5246], ["Si", 0.1665, 0.6663, 0.4877], ["Si", 0.3313, 0.0004, 0.4861], ["Si", 0.1666, 0.1673, 0.4872], ["Si", 0.3326, 0.5002, 0.4871], ["Si", 0.5004, 0.8315, 0.4861], ["Si", 0.4997, 0.334, 0.4867], ["Si", 0.6683, 0.6686, 0.4875], ["Si", 0.8347, 0.0007, 0.4876], ["Si", 0.6689, 0.1687, 0.4857], ["Si", 0.8333, 0.5007, 0.488], ["Si", 0.0, 0.8324, 0.4881], ["Si", 0.0005, 0.3335, 0.4875], ["C", 0.1667, 0.5, 0.4748], ["C", 0.3333, 0.8333, 0.4748], ["C", 0.1667, 1.0, 0.4748], ["C", 0.3333, 0.3333, 0.4748], ["C", 0.5, 0.6667, 0.4748], ["C", 0.5, 0.1667, 0.4748], ["C", 0.6667, 0.5, 0.4748], ["C", 0.8333, 0.8333, 0.4748], ["C", 0.6667, 1.0, 0.4748], ["C", 0.8333, 0.3333, 0.4748], ["C", 0.0, 0.6667, 0.4748], ["C", 0.0, 0.1667, 0.4748], ["Si", 0.1667, 0.5, 0.4377], ["Si", 0.3333, 0.8333, 0.4377], ["Si", 0.1667, 1.0, 0.4377], ["Si", 0.3333, 0.3333, 0.4377], ["Si", 0.5, 0.6667, 0.4377], ["Si", 0.5, 0.1667, 0.4377], ["Si", 0.6667, 0.5, 0.4377], ["Si", 0.8333, 0.8333, 0.4377], ["Si", 0.6667, 1.0, 0.4377], ["Si", 0.8333, 0.3333, 0.4377], ["Si", 0.0, 0.6667, 0.4377], ["Si", 0.0, 0.1667, 0.4377], ["C", 0.1667, 0.6667, 0.4254], ["C", 0.3333, 0.0, 0.4254], ["C", 0.1667, 0.1667, 0.4254], ["C", 0.3333, 0.5, 0.4254], ["C", 0.5, 0.8333, 0.4254], ["C", 0.5, 0.3333, 0.4254], ["C", 0.6667, 0.6667, 0.4254], ["C", 0.8333, 0.0, 0.4254], ["C", 0.6667, 0.1667, 0.4254], ["C", 0.8333, 0.5, 0.4254], ["C", 0.0, 0.8333, 0.4254], ["C", 0.0, 0.3333, 0.4254], ["Si", 0.1667, 0.6667, 0.3884], ["Si", 0.3333, 0.0, 0.3884], ["Si", 0.1667, 0.1667, 0.3884], ["Si", 0.3333, 0.5, 0.3884], ["Si", 0.5, 0.8333, 0.3884], ["Si", 0.5, 0.3333, 0.3884], ["Si", 0.6667, 0.6667, 0.3884], ["Si", 0.8333, 0.0, 0.3884], ["Si", 0.6667, 0.1667, 0.3884], ["Si", 0.8333, 0.5, 0.3884], ["Si", 0.0, 0.8333, 0.3884], ["Si", 0.0, 0.3333, 0.3884], ["C", 1.0, 0.5, 0.3762], ["C", 0.1667, 0.8333, 0.3762], ["C", 0.0, 0.0, 0.3762], ["C", 0.1667, 0.3333, 0.3762], ["C", 0.3333, 0.6667, 0.3762], ["C", 0.3333, 0.1667, 0.3762], ["C", 0.5, 0.5, 0.3762], ["C", 0.6667, 0.8333, 0.3762], ["C", 0.5, 1.0, 0.3762], ["C", 0.6667, 0.3333, 0.3762], ["C", 0.8333, 0.6667, 0.3762], ["C", 0.8333, 0.1667, 0.3762], ["Si", 1.0, 0.5, 0.3392], ["Si", 0.1667, 0.8333, 0.3392], ["Si", 0.0, 0.0, 0.3392], ["Si", 0.1667, 0.3333, 0.3392], ["Si", 0.3333, 0.6667, 0.3392], ["Si", 0.3333, 0.1667, 0.3392], ["Si", 0.5, 0.5, 0.3392], ["Si", 0.6667, 0.8333, 0.3392], ["Si", 0.5, 1.0, 0.3392], ["Si", 0.6667, 0.3333, 0.3392], ["Si", 0.8333, 0.6667, 0.3392], ["Si", 0.8333, 0.1667, 0.3392], ["C", 0.1667, 0.6667, 0.3268], ["C", 0.3333, 0.0, 0.3268], ["C", 0.1667, 0.1667, 0.3268], ["C", 0.3333, 0.5, 0.3268], ["C", 0.5, 0.8333, 0.3268], ["C", 0.5, 0.3333, 0.3268], ["C", 0.6667, 0.6667, 0.3268], ["C", 0.8333, 0.0, 0.3268], ["C", 0.6667, 0.1667, 0.3268], ["C", 0.8333, 0.5, 0.3268], ["C", 0.0, 0.8333, 0.3268], ["C", 0.0, 0.3333, 0.3268], ["H", 0.1667, 0.6667, 0.3059], ["H", 0.3333, 0.0, 0.3059], ["H", 0.1667, 0.1667, 0.3059], ["H", 0.3333, 0.5, 0.3059], ["H", 0.5, 0.8333, 0.3059], ["H", 0.5, 0.3333, 0.3059], ["H", 0.6667, 0.6667, 0.3059], ["H", 0.8333, 0.0, 0.3059], ["H", 0.6667, 0.1667, 0.3059], ["H", 0.8333, 0.5, 0.3059], ["H", 0.0, 0.8333, 0.3059], ["H", 0.0, 0.3333, 0.3059], ["Si", 0.9955, 0.5054, 0.9993], ["Si", 0.1672, 0.8332, 0.9981], ["Si", 0.9967, 0.0022, 0.9972], ["Si", 0.1695, 0.3336, 0.9977], ["Si", 0.3301, 0.6644, 0.9967], ["Si", 0.3334, 0.1627, 0.9981], ["Si", 0.5076, 0.4986, 0.9984], ["Si", 0.666, 0.8338, 0.9985], ["Si", 0.4988, 0.9982, 0.9973], ["Si", 0.6623, 0.3306, 0.011], ["Si", 0.8312, 0.6696, 0.0091], ["Si", 0.8381, 0.178, 0.9979], ["C", 0.1654, 0.6668, 0.0114], ["C", 0.3335, 0.9986, 0.0115], ["C", 0.1662, 0.1648, 0.011], ["C", 0.3383, 0.5006, 0.0103], ["C", 0.4982, 0.8319, 0.0107], ["C", 0.496, 0.331, 0.0133], ["C", 0.6644, 0.668, 0.0132], ["C", 0.8322, 0.0046, 0.0107], ["C", 0.667, 0.1659, 0.0123], ["C", 0.8299, 0.5006, 0.0143], ["C", 0.0, 0.8355, 0.0118], ["C", 0.0033, 0.3399, 0.0113], ["Si", 0.1679, 0.6668, 0.0484], ["Si", 0.3331, 0.9989, 0.0484], ["Si", 0.166, 0.1661, 0.0482], ["Si", 0.3339, 0.5004, 0.048], ["Si", 0.4987, 0.8328, 0.0481], ["Si", 0.4971, 0.3325, 0.0503], ["Si", 0.6649, 0.6674, 0.0502], ["Si", 0.8337, 0.0018, 0.0481], ["Si", 0.6664, 0.1644, 0.0499], ["Si", 0.8342, 0.5004, 0.0515], ["Si", 0.0014, 0.8355, 0.0497], ["Si", 0.0018, 0.3346, 0.0484], ["C", 0.1667, 0.5, 0.0615], ["C", 0.3333, 0.8333, 0.0615], ["C", 0.1667, 1.0, 0.0615], ["C", 0.3333, 0.3333, 0.0615], ["C", 0.5, 0.6667, 0.0615], ["C", 0.5, 0.1667, 0.0615], ["C", 0.6667, 0.5, 0.0615], ["C", 0.8333, 0.8333, 0.0615], ["C", 0.6667, 1.0, 0.0615], ["C", 0.8333, 0.3333, 0.0615], ["C", 0.0, 0.6667, 0.0615], ["C", 0.0, 0.1667, 0.0615], ["Si", 0.1667, 0.5, 0.0985], ["Si", 0.3333, 0.8333, 0.0985], ["Si", 0.1667, 1.0, 0.0985], ["Si", 0.3333, 0.3333, 0.0985], ["Si", 0.5, 0.6667, 0.0985], ["Si", 0.5, 0.1667, 0.0985], ["Si", 0.6667, 0.5, 0.0985], ["Si", 0.8333, 0.8333, 0.0985], ["Si", 0.6667, 1.0, 0.0985], ["Si", 0.8333, 0.3333, 0.0985], ["Si", 0.0, 0.6667, 0.0985], ["Si", 0.0, 0.1667, 0.0985], ["C", 0.1667, 0.6667, 0.1109], ["C", 0.3333, 0.0, 0.1109], ["C", 0.1667, 0.1667, 0.1109], ["C", 0.3333, 0.5, 0.1109], ["C", 0.5, 0.8333, 0.1109], ["C", 0.5, 0.3333, 0.1109], ["C", 0.6667, 0.6667, 0.1109], ["C", 0.8333, 0.0, 0.1109], ["C", 0.6667, 0.1667, 0.1109], ["C", 0.8333, 0.5, 0.1109], ["C", 0.0, 0.8333, 0.1109], ["C", 0.0, 0.3333, 0.1109], ["Si", 0.1667, 0.6667, 0.1478], ["Si", 0.3333, 0.0, 0.1478], ["Si", 0.1667, 0.1667, 0.1478], ["Si", 0.3333, 0.5, 0.1478], ["Si", 0.5, 0.8333, 0.1478], ["Si", 0.5, 0.3333, 0.1478], ["Si", 0.6667, 0.6667, 0.1478], ["Si", 0.8333, 0.0, 0.1478], ["Si", 0.6667, 0.1667, 0.1478], ["Si", 0.8333, 0.5, 0.1478], ["Si", 0.0, 0.8333, 0.1478], ["Si", 0.0, 0.3333, 0.1478], ["C", 1.0, 0.5, 0.16], ["C", 0.1667, 0.8333, 0.16], ["C", 0.0, 0.0, 0.16], ["C", 0.1667, 0.3333, 0.16], ["C", 0.3333, 0.6667, 0.16], ["C", 0.3333, 0.1667, 0.16], ["C", 0.5, 0.5, 0.16], ["C", 0.6667, 0.8333, 0.16], ["C", 0.5, 1.0, 0.16], ["C", 0.6667, 0.3333, 0.16], ["C", 0.8333, 0.6667, 0.16], ["C", 0.8333, 0.1667, 0.16], ["Si", 1.0, 0.5, 0.1971], ["Si", 0.1667, 0.8333, 0.1971], ["Si", 0.0, 0.0, 0.1971], ["Si", 0.1667, 0.3333, 0.1971], ["Si", 0.3333, 0.6667, 0.1971], ["Si", 0.3333, 0.1667, 0.1971], ["Si", 0.5, 0.5, 0.1971], ["Si", 0.6667, 0.8333, 0.1971], ["Si", 0.5, 1.0, 0.1971], ["Si", 0.6667, 0.3333, 0.1971], ["Si", 0.8333, 0.6667, 0.1971], ["Si", 0.8333, 0.1667, 0.1971], ["C", 0.1667, 0.6667, 0.2094], ["C", 0.3333, 0.0, 0.2094], ["C", 0.1667, 0.1667, 0.2094], ["C", 0.3333, 0.5, 0.2094], ["C", 0.5, 0.8333, 0.2094], ["C", 0.5, 0.3333, 0.2094], ["C", 0.6667, 0.6667, 0.2094], ["C", 0.8333, 0.0, 0.2094], ["C", 0.6667, 0.1667, 0.2094], ["C", 0.8333, 0.5, 0.2094], ["C", 0.0, 0.8333, 0.2094], ["C", 0.0, 0.3333, 0.2094], ["H", 0.1667, 0.6667, 0.2304], ["H", 0.3333, 0.0, 0.2304], ["H", 0.1667, 0.1667, 0.2304], ["H", 0.3333, 0.5, 0.2304], ["H", 0.5, 0.8333, 0.2304], ["H", 0.5, 0.3333, 0.2304], ["H", 0.6667, 0.6667, 0.2304], ["H", 0.8333, 0.0, 0.2304], ["H", 0.6667, 0.1667, 0.2304], ["H", 0.8333, 0.5, 0.2304], ["H", 0.0, 0.8333, 0.2304], ["H", 0.0, 0.3333, 0.2304], ["Ti", 0.5629, 0.3859, 0.8108], ["O", 0.3218, 0.0553, 0.7053], ["O", 0.458, 0.6323, 0.8698], ["Ba", 0.8979, 0.713, 0.9435], ["Ba", 0.9031, 0.0873, 0.6032], ["Ba", 0.1189, 0.9267, 0.6065], ["Ti", 0.2038, 0.6985, 0.7747], ["O", 0.3877, 0.4012, 0.6148], ["O", 0.0831, 0.8926, 0.9076], ["O", 0.7708, 0.7791, 0.9021], ["O", 0.8951, 0.4587, 0.7011], ["O", 0.0291, 0.0556, 0.7917], ["O", 0.5388, 0.2277, 0.7927], ["O", 0.9676, 0.059, 0.8799], ["O", 0.1332, 0.1439, 0.6406], ["O", 0.1629, 0.4335, 0.8505], ["Ba", 0.5191, 0.0238, 0.5842], ["Ba", 0.4926, 0.6273, 0.9332], ["Ti", 0.5109, 0.1291, 0.7067], ["O", 0.3178, 0.6579, 0.965], ["O", 0.9023, 0.72, 0.6865], ["Ba", 0.4106, 0.2626, 0.6548], ["O", 0.5509, 0.4959, 0.9683], ["Ba", 0.8175, 0.775, 0.8063], ["O", 0.8474, 0.8108, 0.6329], ["Ba", 0.144, 0.7611, 0.713], ["Ti", 0.3445, 0.3429, 0.5826], ["O", 0.0237, 0.3422, 0.6323], ["Ba", 0.1931, 0.5891, 0.607], ["O", 0.0132, 0.5079, 0.569], ["Ba", 0.1322, 0.1867, 0.839], ["O", 0.2112, 0.8499, 0.569], ["O", 0.4135, 0.3509, 0.8324], ["O", 0.3777, 0.7043, 0.771], ["Ba", 0.6094, 0.6917, 0.6048], ["O", 0.5676, 0.0326, 0.6812], ["Ba", 0.7953, 0.2775, 0.6607], ["O", 0.1878, 0.6147, 0.8949], ["O", 0.8227, 0.6667, 0.5705], ["Ba", 0.7813, 0.3892, 0.762], ["O", 0.0613, 0.1229, 0.7355], ["O", 0.5981, 0.3155, 0.6924], ["Ba", 0.0147, 0.5898, 0.8495], ["O", 0.5746, 0.6777, 0.6902], ["Ti", 0.7624, 0.5125, 0.6978], ["Ba", 0.5825, 0.9886, 0.7807], ["Ba", 0.0787, 0.3747, 0.7234], ["O", 0.1824, 0.341, 0.5691], ["O", 0.0241, 0.6796, 0.6324], ["Ba", 0.5518, 0.6464, 0.7437], ["O", 0.9533, 0.5167, 0.9693], ["O", 0.5159, 0.0128, 0.9663], ["O", 0.3346, 0.1747, 0.5689], ["O", 0.5741, 0.5238, 0.7875], ["Ba", 0.7736, 0.0089, 0.9346], ["O", 0.9875, 0.9907, 0.9658], ["O", 0.8788, 0.2048, 0.7638], ["O", 0.2325, 0.8693, 0.7613], ["O", 0.6478, 0.0031, 0.6282], ["Ti", 0.2693, 0.5182, 0.8799], ["O", 0.7739, 0.8978, 0.7527], ["Ti", 0.4945, 0.9384, 0.6492], ["O", 0.8353, 0.2059, 0.9669], ["Ba", 0.6521, 0.903, 0.8674], ["Ba", 0.3207, 0.8625, 0.9289], ["O", 0.4032, 0.7352, 0.6493], ["O", 0.3599, 0.1773, 0.9671], ["O", 0.5536, 0.9204, 0.909], ["Ti", 0.8825, 0.6863, 0.6504], ["Ba", 0.3955, 0.5984, 0.817], ["Ti", 0.9359, 0.0706, 0.7626], ["O", 0.3624, 0.6816, 0.5691], ["O", 0.0657, 0.5672, 0.7528], ["Ba", 0.1871, 0.1542, 0.9325], ["Ba", 0.6386, 0.5194, 0.8751], ["O", 0.2866, 0.4205, 0.6706], ["Ti", 0.3977, 0.6218, 0.6788], ["O", 0.4986, 0.4941, 0.5667], ["O", 0.0118, 0.0078, 0.569], ["Ti", 0.946, 0.8812, 0.8851], ["Ti", 0.1086, 0.2804, 0.6556], ["O", 0.2671, 0.3977, 0.9053], ["O", 0.6303, 0.2961, 0.5673], ["O", 0.6677, 0.8104, 0.9674], ["Ba", 0.2963, 0.1203, 0.7603], ["O", 0.8115, 0.1754, 0.5681], ["O", 0.7381, 0.4669, 0.9138], ["Ba", 0.6362, 0.2985, 0.9496], ["O", 0.7372, 0.4828, 0.8282], ["O", 0.5632, 0.1422, 0.7395], ["Ba", 0.8119, 0.4696, 0.5971], ["O", 0.1528, 0.8324, 0.9671], ["O", 0.1688, 0.329, 0.9663], ["Ba", 0.8487, 0.9328, 0.6984], ["O", 0.6689, 0.8646, 0.5691], ["O", 0.7315, 0.4996, 0.6524], ["O", 0.9281, 0.7909, 0.8537], ["O", 0.6343, 0.8483, 0.8167], ["O", 0.7262, 0.5487, 0.7292], ["O", 0.3946, 0.0079, 0.6323], ["Ba", 0.0677, 0.4399, 0.9363], ["O", 0.1612, 0.6663, 0.809], ["O", 0.3002, 0.6364, 0.7054], ["O", 0.9689, 0.203, 0.6806]]}, "structure_after_r2scan": {"lattice_angstrom": [[9.228, 5.328, 0.0], [-9.228, 5.328, 0.0], [0.0, 0.0, 51.102]], "sites_fractional": [["Si", 0.002, 0.5006, 0.5378], ["Si", 0.1715, 0.8309, 0.5378], ["Si", 0.0025, 0.999, 0.5377], ["Si", 0.1666, 0.3337, 0.5362], ["Si", 0.3352, 0.6672, 0.5383], ["Si", 0.3331, 0.1672, 0.5356], ["Si", 0.5014, 0.5012, 0.5346], ["Si", 0.6714, 0.8403, 0.5379], ["Si", 0.5014, 0.0005, 0.5252], ["Si", 0.6576, 0.3251, 0.5365], ["Si", 0.8331, 0.667, 0.5391], ["Si", 0.8327, 0.1677, 0.5373], ["C", 0.1689, 0.6657, 0.5246], ["C", 0.3334, 0.0012, 0.5234], ["C", 0.167, 0.1668, 0.5241], ["C", 0.3336, 0.5011, 0.5242], ["C", 0.501, 0.8326, 0.5238], ["C", 0.4981, 0.3329, 0.5231], ["C", 0.6684, 0.6705, 0.525], ["C", 0.8366, 0.0024, 0.5246], ["C", 0.6686, 0.1672, 0.5224], ["C", 0.8304, 0.4969, 0.5258], ["C", 0.0026, 0.8315, 0.5254], ["C", 0.0004, 0.3335, 0.5247], ["Si", 0.1663, 0.6657, 0.4878], ["Si", 0.3315, 0.0002, 0.4859], ["Si", 0.1664, 0.1671, 0.4873], ["Si", 0.3324, 0.5, 0.4873], ["Si", 0.5001, 0.8314, 0.4862], ["Si", 0.4996, 0.3337, 0.4867], ["Si", 0.6681, 0.668, 0.4877], ["Si", 0.8346, 0.0003, 0.4877], ["Si", 0.6687, 0.1682, 0.4857], ["Si", 0.8328, 0.5001, 0.4882], ["Si", 0.9998, 0.8319, 0.4881], ["Si", 0.0005, 0.3332, 0.4876], ["C", 0.1667, 0.5, 0.4748], ["C", 0.3333, 0.8333, 0.4748], ["C", 0.1667, 1.0, 0.4748], ["C", 0.3333, 0.3333, 0.4748], ["C", 0.5, 0.6667, 0.4748], ["C", 0.5, 0.1667, 0.4748], ["C", 0.6667, 0.5, 0.4748], ["C", 0.8333, 0.8333, 0.4748], ["C", 0.6667, 1.0, 0.4748], ["C", 0.8333, 0.3333, 0.4748], ["C", 0.0, 0.6667, 0.4748], ["C", 0.0, 0.1667, 0.4748], ["Si", 0.1667, 0.5, 0.4377], ["Si", 0.3333, 0.8333, 0.4377], ["Si", 0.1667, 1.0, 0.4377], ["Si", 0.3333, 0.3333, 0.4377], ["Si", 0.5, 0.6667, 0.4377], ["Si", 0.5, 0.1667, 0.4377], ["Si", 0.6667, 0.5, 0.4377], ["Si", 0.8333, 0.8333, 0.4377], ["Si", 0.6667, 1.0, 0.4377], ["Si", 0.8333, 0.3333, 0.4377], ["Si", 0.0, 0.6667, 0.4377], ["Si", 0.0, 0.1667, 0.4377], ["C", 0.1667, 0.6667, 0.4254], ["C", 0.3333, 0.0, 0.4254], ["C", 0.1667, 0.1667, 0.4254], ["C", 0.3333, 0.5, 0.4254], ["C", 0.5, 0.8333, 0.4254], ["C", 0.5, 0.3333, 0.4254], ["C", 0.6667, 0.6667, 0.4254], ["C", 0.8333, 0.0, 0.4254], ["C", 0.6667, 0.1667, 0.4254], ["C", 0.8333, 0.5, 0.4254], ["C", 0.0, 0.8333, 0.4254], ["C", 0.0, 0.3333, 0.4254], ["Si", 0.1667, 0.6667, 0.3884], ["Si", 0.3333, 0.0, 0.3884], ["Si", 0.1667, 0.1667, 0.3884], ["Si", 0.3333, 0.5, 0.3884], ["Si", 0.5, 0.8333, 0.3884], ["Si", 0.5, 0.3333, 0.3884], ["Si", 0.6667, 0.6667, 0.3884], ["Si", 0.8333, 0.0, 0.3884], ["Si", 0.6667, 0.1667, 0.3884], ["Si", 0.8333, 0.5, 0.3884], ["Si", 0.0, 0.8333, 0.3884], ["Si", 0.0, 0.3333, 0.3884], ["C", 1.0, 0.5, 0.3762], ["C", 0.1667, 0.8333, 0.3762], ["C", 0.0, 0.0, 0.3762], ["C", 0.1667, 0.3333, 0.3762], ["C", 0.3333, 0.6667, 0.3762], ["C", 0.3333, 0.1667, 0.3762], ["C", 0.5, 0.5, 0.3762], ["C", 0.6667, 0.8333, 0.3762], ["C", 0.5, 1.0, 0.3762], ["C", 0.6667, 0.3333, 0.3762], ["C", 0.8333, 0.6667, 0.3762], ["C", 0.8333, 0.1667, 0.3762], ["Si", 1.0, 0.5, 0.3392], ["Si", 0.1667, 0.8333, 0.3392], ["Si", 0.0, 0.0, 0.3392], ["Si", 0.1667, 0.3333, 0.3392], ["Si", 0.3333, 0.6667, 0.3392], ["Si", 0.3333, 0.1667, 0.3392], ["Si", 0.5, 0.5, 0.3392], ["Si", 0.6667, 0.8333, 0.3392], ["Si", 0.5, 1.0, 0.3392], ["Si", 0.6667, 0.3333, 0.3392], ["Si", 0.8333, 0.6667, 0.3392], ["Si", 0.8333, 0.1667, 0.3392], ["C", 0.1667, 0.6667, 0.3268], ["C", 0.3333, 0.0, 0.3268], ["C", 0.1667, 0.1667, 0.3268], ["C", 0.3333, 0.5, 0.3268], ["C", 0.5, 0.8333, 0.3268], ["C", 0.5, 0.3333, 0.3268], ["C", 0.6667, 0.6667, 0.3268], ["C", 0.8333, 0.0, 0.3268], ["C", 0.6667, 0.1667, 0.3268], ["C", 0.8333, 0.5, 0.3268], ["C", 0.0, 0.8333, 0.3268], ["C", 0.0, 0.3333, 0.3268], ["H", 0.1667, 0.6667, 0.3059], ["H", 0.3333, 0.0, 0.3059], ["H", 0.1667, 0.1667, 0.3059], ["H", 0.3333, 0.5, 0.3059], ["H", 0.5, 0.8333, 0.3059], ["H", 0.5, 0.3333, 0.3059], ["H", 0.6667, 0.6667, 0.3059], ["H", 0.8333, 0.0, 0.3059], ["H", 0.6667, 0.1667, 0.3059], ["H", 0.8333, 0.5, 0.3059], ["H", 0.0, 0.8333, 0.3059], ["H", 0.0, 0.3333, 0.3059], ["Si", 0.9966, 0.5035, 0.9994], ["Si", 0.1666, 0.8327, 0.9986], ["Si", 0.9942, 0.999, 0.9979], ["Si", 0.1688, 0.3319, 0.9976], ["Si", 0.3294, 0.6633, 0.997], ["Si", 0.3338, 0.1622, 0.9987], ["Si", 0.5094, 0.4979, 0.9985], ["Si", 0.6641, 0.8314, 0.9987], ["Si", 0.4977, 0.9965, 0.9976], ["Si", 0.6622, 0.3298, 0.0102], ["Si", 0.8305, 0.668, 0.0095], ["Si", 0.8364, 0.1743, 0.9982], ["C", 0.1651, 0.666, 0.0116], ["C", 0.333, 0.9975, 0.0117], ["C", 0.1653, 0.1633, 0.0109], ["C", 0.3381, 0.4992, 0.01], ["C", 0.4973, 0.8307, 0.0109], ["C", 0.4961, 0.3301, 0.0135], ["C", 0.6645, 0.6671, 0.0135], ["C", 0.8305, 0.0022, 0.011], ["C", 0.666, 0.1646, 0.0123], ["C", 0.8303, 0.4993, 0.0143], ["C", 0.9993, 0.834, 0.0122], ["C", 0.0026, 0.3376, 0.0113], ["Si", 0.1679, 0.6665, 0.0484], ["Si", 0.3331, 0.9986, 0.0484], ["Si", 0.1658, 0.1658, 0.0481], ["Si", 0.3342, 0.5, 0.0477], ["Si", 0.4986, 0.8327, 0.048], ["Si", 0.4971, 0.3321, 0.0503], ["Si", 0.6649, 0.6673, 0.0503], ["Si", 0.8332, 0.0014, 0.0482], ["Si", 0.6659, 0.1643, 0.0498], ["Si", 0.834, 0.5, 0.0515], ["Si", 0.001, 0.835, 0.0498], ["Si", 0.0019, 0.3343, 0.0483], ["C", 0.1667, 0.5, 0.0615], ["C", 0.3333, 0.8333, 0.0615], ["C", 0.1667, 1.0, 0.0615], ["C", 0.3333, 0.3333, 0.0615], ["C", 0.5, 0.6667, 0.0615], ["C", 0.5, 0.1667, 0.0615], ["C", 0.6667, 0.5, 0.0615], ["C", 0.8333, 0.8333, 0.0615], ["C", 0.6667, 1.0, 0.0615], ["C", 0.8333, 0.3333, 0.0615], ["C", 0.0, 0.6667, 0.0615], ["C", 0.0, 0.1667, 0.0615], ["Si", 0.1667, 0.5, 0.0985], ["Si", 0.3333, 0.8333, 0.0985], ["Si", 0.1667, 1.0, 0.0985], ["Si", 0.3333, 0.3333, 0.0985], ["Si", 0.5, 0.6667, 0.0985], ["Si", 0.5, 0.1667, 0.0985], ["Si", 0.6667, 0.5, 0.0985], ["Si", 0.8333, 0.8333, 0.0985], ["Si", 0.6667, 1.0, 0.0985], ["Si", 0.8333, 0.3333, 0.0985], ["Si", 0.0, 0.6667, 0.0985], ["Si", 0.0, 0.1667, 0.0985], ["C", 0.1667, 0.6667, 0.1109], ["C", 0.3333, 0.0, 0.1109], ["C", 0.1667, 0.1667, 0.1109], ["C", 0.3333, 0.5, 0.1109], ["C", 0.5, 0.8333, 0.1109], ["C", 0.5, 0.3333, 0.1109], ["C", 0.6667, 0.6667, 0.1109], ["C", 0.8333, 0.0, 0.1109], ["C", 0.6667, 0.1667, 0.1109], ["C", 0.8333, 0.5, 0.1109], ["C", 0.0, 0.8333, 0.1109], ["C", 0.0, 0.3333, 0.1109], ["Si", 0.1667, 0.6667, 0.1478], ["Si", 0.3333, 0.0, 0.1478], ["Si", 0.1667, 0.1667, 0.1478], ["Si", 0.3333, 0.5, 0.1478], ["Si", 0.5, 0.8333, 0.1478], ["Si", 0.5, 0.3333, 0.1478], ["Si", 0.6667, 0.6667, 0.1478], ["Si", 0.8333, 0.0, 0.1478], ["Si", 0.6667, 0.1667, 0.1478], ["Si", 0.8333, 0.5, 0.1478], ["Si", 0.0, 0.8333, 0.1478], ["Si", 0.0, 0.3333, 0.1478], ["C", 1.0, 0.5, 0.16], ["C", 0.1667, 0.8333, 0.16], ["C", 0.0, 0.0, 0.16], ["C", 0.1667, 0.3333, 0.16], ["C", 0.3333, 0.6667, 0.16], ["C", 0.3333, 0.1667, 0.16], ["C", 0.5, 0.5, 0.16], ["C", 0.6667, 0.8333, 0.16], ["C", 0.5, 1.0, 0.16], ["C", 0.6667, 0.3333, 0.16], ["C", 0.8333, 0.6667, 0.16], ["C", 0.8333, 0.1667, 0.16], ["Si", 1.0, 0.5, 0.1971], ["Si", 0.1667, 0.8333, 0.1971], ["Si", 0.0, 0.0, 0.1971], ["Si", 0.1667, 0.3333, 0.1971], ["Si", 0.3333, 0.6667, 0.1971], ["Si", 0.3333, 0.1667, 0.1971], ["Si", 0.5, 0.5, 0.1971], ["Si", 0.6667, 0.8333, 0.1971], ["Si", 0.5, 1.0, 0.1971], ["Si", 0.6667, 0.3333, 0.1971], ["Si", 0.8333, 0.6667, 0.1971], ["Si", 0.8333, 0.1667, 0.1971], ["C", 0.1667, 0.6667, 0.2094], ["C", 0.3333, 0.0, 0.2094], ["C", 0.1667, 0.1667, 0.2094], ["C", 0.3333, 0.5, 0.2094], ["C", 0.5, 0.8333, 0.2094], ["C", 0.5, 0.3333, 0.2094], ["C", 0.6667, 0.6667, 0.2094], ["C", 0.8333, 0.0, 0.2094], ["C", 0.6667, 0.1667, 0.2094], ["C", 0.8333, 0.5, 0.2094], ["C", 0.0, 0.8333, 0.2094], ["C", 0.0, 0.3333, 0.2094], ["H", 0.1667, 0.6667, 0.2304], ["H", 0.3333, 0.0, 0.2304], ["H", 0.1667, 0.1667, 0.2304], ["H", 0.3333, 0.5, 0.2304], ["H", 0.5, 0.8333, 0.2304], ["H", 0.5, 0.3333, 0.2304], ["H", 0.6667, 0.6667, 0.2304], ["H", 0.8333, 0.0, 0.2304], ["H", 0.6667, 0.1667, 0.2304], ["H", 0.8333, 0.5, 0.2304], ["H", 0.0, 0.8333, 0.2304], ["H", 0.0, 0.3333, 0.2304], ["Ti", 0.5431, 0.3309, 0.8117], ["O", 0.3026, 0.0039, 0.7094], ["O", 0.4465, 0.5889, 0.8703], ["Ba", 0.8913, 0.7058, 0.9462], ["Ba", 0.8889, 0.0684, 0.6017], ["Ba", 0.0906, 0.8872, 0.6059], ["Ti", 0.1871, 0.6449, 0.7765], ["O", 0.3817, 0.3837, 0.6153], ["O", 0.0663, 0.8705, 0.9083], ["O", 0.7539, 0.7408, 0.9044], ["O", 0.8745, 0.4065, 0.7031], ["O", 0.0118, 0.0009, 0.7929], ["O", 0.5189, 0.173, 0.7932], ["O", 0.9282, 0.0069, 0.8764], ["O", 0.1248, 0.106, 0.6408], ["O", 0.1465, 0.3892, 0.852], ["Ba", 0.4992, 0.9955, 0.5839], ["Ba", 0.4779, 0.6127, 0.9335], ["Ti", 0.4923, 0.0827, 0.7074], ["O", 0.3147, 0.6567, 0.9654], ["O", 0.8887, 0.6739, 0.6878], ["Ba", 0.4072, 0.2331, 0.6534], ["O", 0.5596, 0.4958, 0.9686], ["Ba", 0.7976, 0.7212, 0.8077], ["O", 0.8267, 0.7592, 0.6341], ["Ba", 0.127, 0.713, 0.7152], ["Ti", 0.3394, 0.3308, 0.5827], ["O", 0.0142, 0.3044, 0.6339], ["Ba", 0.1816, 0.5518, 0.6067], ["O", 0.0101, 0.5044, 0.5693], ["Ba", 0.1105, 0.1429, 0.8391], ["O", 0.2107, 0.8483, 0.5685], ["O", 0.3948, 0.2972, 0.8334], ["O", 0.3552, 0.6404, 0.7719], ["Ba", 0.5984, 0.6801, 0.6049], ["O", 0.5457, 0.9913, 0.6805], ["Ba", 0.7828, 0.2336, 0.6618], ["O", 0.1808, 0.5858, 0.8942], ["O", 0.8249, 0.6652, 0.5709], ["Ba", 0.7616, 0.3372, 0.7627], ["O", 0.0406, 0.0713, 0.737], ["O", 0.5738, 0.2707, 0.6942], ["Ba", 0.9978, 0.5395, 0.8517], ["O", 0.5556, 0.6349, 0.6916], ["Ti", 0.7457, 0.465, 0.6989], ["Ba", 0.5591, 0.9324, 0.7808], ["Ba", 0.0624, 0.3264, 0.7249], ["O", 0.1813, 0.3376, 0.5693], ["O", 0.0115, 0.6386, 0.6335], ["Ba", 0.5322, 0.5926, 0.7446], ["O", 0.9552, 0.5131, 0.9693], ["O", 0.5131, 0.0096, 0.9664], ["O", 0.3314, 0.1676, 0.5685], ["O", 0.5543, 0.4682, 0.7883], ["Ba", 0.7644, 0.9957, 0.9346], ["O", 0.9786, 0.9811, 0.9665], ["O", 0.8645, 0.156, 0.7664], ["O", 0.2291, 0.821, 0.7635], ["O", 0.6277, 0.9616, 0.6277], ["Ti", 0.2576, 0.4811, 0.8807], ["O", 0.753, 0.8482, 0.7542], ["Ti", 0.474, 0.8977, 0.6487], ["O", 0.8311, 0.1963, 0.967], ["Ba", 0.6277, 0.8629, 0.867], ["Ba", 0.3125, 0.8457, 0.9302], ["O", 0.3867, 0.6947, 0.6502], ["O", 0.3622, 0.177, 0.9677], ["O", 0.5371, 0.8705, 0.9109], ["Ti", 0.8684, 0.6401, 0.6517], ["Ba", 0.3776, 0.545, 0.8181], ["Ti", 0.9165, 0.0193, 0.7643], ["O", 0.3583, 0.6799, 0.5697], ["O", 0.0441, 0.5172, 0.7547], ["Ba", 0.1802, 0.134, 0.9348], ["Ba", 0.6338, 0.4826, 0.8755], ["O", 0.2746, 0.3764, 0.6719], ["Ti", 0.3802, 0.5782, 0.6795], ["O", 0.4931, 0.4856, 0.5671], ["O", 0.0116, 0.003, 0.569], ["Ti", 0.9218, 0.8393, 0.8857], ["Ti", 0.0965, 0.2372, 0.6567], ["O", 0.2506, 0.365, 0.907], ["O", 0.6222, 0.2838, 0.567], ["O", 0.6623, 0.8045, 0.9677], ["Ba", 0.2756, 0.0669, 0.7622], ["O", 0.8105, 0.1724, 0.5683], ["O", 0.7499, 0.4204, 0.9114], ["Ba", 0.639, 0.2922, 0.9507], ["O", 0.7172, 0.4288, 0.8288], ["O", 0.5601, 0.0904, 0.7389], ["Ba", 0.801, 0.4555, 0.5961], ["O", 0.1505, 0.8349, 0.9676], ["O", 0.1666, 0.3251, 0.9661], ["Ba", 0.8337, 0.8858, 0.7003], ["O", 0.6668, 0.8582, 0.5693], ["O", 0.7186, 0.4513, 0.6543], ["O", 0.8957, 0.7273, 0.8566], ["O", 0.6141, 0.7934, 0.8174], ["O", 0.7135, 0.5057, 0.7304], ["O", 0.3745, 0.9682, 0.632], ["Ba", 0.0469, 0.4161, 0.9353], ["O", 0.1495, 0.6185, 0.811], ["O", 0.28, 0.5879, 0.7062], ["O", 0.9554, 0.1555, 0.6816]]}, "definitions": "The barrier for holes is the channel's valence edge less the insulator's, and that for electrons is the insulator's conduction edge less the channel's. By our own rule, the glass's valence edge passes over one filled level for every 20 anions, which in oxides usually puts it 0.2 to 0.7 eV under the highest, and with nitrogen can put it further. Its conduction edge passes over up to as many empty levels that are spread over fewer than ten atoms.", "run_times": ["r²SCAN and HSE06 on the channel's crystal (8 atoms): 8 s on 16 vCPUs (Intel Xeon).", "melt, quench and vibrations of the glass with PET-MAD, 6 runs (92 atoms): 1,592 to 2,067 s each on 4 vCPUs (AMD EPYC).", "r²SCAN relaxation of the glass in the DFT code, 6 runs (92 atoms): 388 to 968 s each on 16 vCPUs (Intel Xeon).", "levels of the glass in the DFT code, once with HSE06 and twice with dielectric-dependent PBE0, 6 runs (92 atoms): 387 to 538 s each on 16 vCPUs (Intel Xeon).", "melt and quench of the insulator on the channel with PET-MAD, 10 runs (272 atoms): 1,308 to 2,145 s each on 16 vCPUs (AMD EPYC).", "r²SCAN relaxation of the stack in the DFT code, 10 runs (368 atoms): 304 to 616 s each on 16 vCPUs (Intel Xeon)."]}